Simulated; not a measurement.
{"formula": "Tl5AmS4", "space_group": "C2/m", "property": "band gap", "method": {"name": "HSE06, without phonons or spin–orbit coupling", "program": "our DFT code", "known_error": "We have no test on such magnets, and in our tests on four magnetic dioxides of actinides HSE06 missed the measured gap by 0.3 eV on average."}, "notes": ["The least direct gap is taken within one spin.", "With americium this gap may depend on the code: in our one test, of its diiodide, VASP's was 0.4 eV narrower than our DFT code's.", "Spin–orbit coupling, which is left out, may narrow or close this gap.", "In our tests on 202 insulators with thallium, it took 0.15 eV off the gap in the median, and up to 1.0.", "HSE06's band edges were sought on its k-mesh, at points where the ground state's bands lie at or near their edges, and where its own levels pointed to a narrower gap. So a place that symmetry doesn't fix is usually taken from those bands, and is only rough.", "HSE06 with spin–orbit coupling isn't set up here for magnets.", "Coordinates of k are in the reciprocal axes of the conventional cell.", "The remaining notes are on the crystal's structure and ground state.", "Nearly all the compounds of Am from which the hull is built are copies of like elements' compounds, so a missing competing phase is likelier than usual.", "A partly filled 5f shell has several states in r²SCAN, and a calculation can end in one that is up to 0.1 eV per atom above the lowest, with another gap and another ranking of the magnetic orders. In our tests against measurement, r²SCAN bound trivalent americium too weakly, by about 0.8 eV for each Am atom, and tetravalent by 0.4. So it can make americium divalent where it really isn't.", "The ground state's moments on americium are the spins alone, without the orbital moments that spin–orbit coupling brings. In trivalent americium, the usual kind, the orbital moment cancels the spin, so americium may really have no moment.", "r²SCAN puts the filled 5f levels of americium too high and the empty ones too low, which can close a gap, and then makes its magnetic order unreliable.", "r²SCAN+rVV10 can give a metal moments that are too large, or that the real one lacks, and can choose the wrong order."], "caution": "The crystal's structure or ground state is in some doubt; see the notes after the results.", "values": {"band_gap_eV": 0.89, "gap_type": "indirect", "valence_top_at": "zone-boundary point k = (1, 0, −0.5)", "conduction_bottom_at": "near k = (0.5, 0.43, −0.14)", "least_direct_gap_eV": 1.63, "least_direct_gap_at": "near k = (0.25, 0, −0.25)", "band_gap_with_spin_orbit_eV": null}, "structure": {"cell": {"a": 18.131, "b": 4.154, "c": 8.218, "beta": 112.41}, "sites": [["Tl", "2a", 0, 0, 0], ["Tl", "4i", 0.3036, 0, 0.1914], ["Tl", "4i", 0.3446, 0, 0.7104], ["Am", "2c", 0, 0, 0.5], ["S", "4i", 0.1612, 0, 0.5355], ["S", "4i", 0.4677, 0, 0.2568]], "relaxed_in": "r²SCAN+rVV10", "starting_structure": "a guess, made by putting other elements into another crystal's structure, with its cell estimated from like compounds, by learned potentials and a fit to DFT's volumes"}, "ground_state": {"method": "r²SCAN+rVV10", "program": "our DFT code", "energy_above_hull_meV_per_atom": 24, "band_gap_eV": 0.0, "band_gap_with_spin_orbit_eV": 0.0, "magnetic_order": "ferromagnetic", "kind_of_order_is_decided_in_this_method": false}, "notes_on_the_results": {"notes": ["Both edges belong to the majority spin.", "The structure was relaxed as a metal's, since r²SCAN+rVV10 leaves it no gap.", "The remaining notes are on the crystal's structure and ground state.", "The magnetic order is undecided, since the lowest states are too close to rank with confidence.", "The ground state's bands, in r²SCAN+rVV10, touch or overlap only slightly, and that functional can close a real gap.", "Spin–orbit coupling takes the ground state's density of states at the Fermi level from 0.20 to 0.45 per eV per atom."]}, "run_times": {"this_property": ["Our DFT code, HSE06 single point with band energies (10 atoms, 80 k-points, bands at 8 k-points, spin-polarised): 28 min on 16 vCPUs (Intel Xeon).", "Our DFT code, HSE06 single point with band energies (10 atoms, 80 k-points, bands at 8 k-points, spin-polarised): 15 min on 32 vCPUs (Intel Xeon).", "Our DFT code, PBEsol+U single point, 2 runs (10 atoms, 10 k-points, spin-polarised): 15 to 27 s each on 4 vCPUs (Intel Xeon).", "Our DFT code, PBEsol+U search for the lowest filling of the orbitals (10 atoms, 10 k-points, spin-polarised, light settings): 84 s on 4 vCPUs (Intel Xeon).", "Together these used 16 vCPU-hours."]}}